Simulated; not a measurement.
{"formula": "Ge3SbTe6", "space_group": "P2_1/m", "property": "Mössbauer parameters", "of": {"nucleus": "121Sb"}, "method": {"name": "r²SCAN+rVV10", "program": "dft", "known_error": "In our tests its isomer shifts missed 16 measured ones by 0.5 mm/s on average, and its quadrupole couplings missed 83 measured ones of various elements, three of them Sb's, by 10% in the median."}, "notes": ["The parameters are for atoms at rest. Velocities are for the γ ray of 37.13 keV. The coupling is eQVzz, for the ground level's tabulated quadrupole moment Q of −543 mb (Stone, IAEA, INDC(NDS)-0833, 2021).", "The isomer shift is against InSb, from the density at the nucleus by a straight line that is fitted to the measured shifts of 16 sites. In our tests that line put InSb itself at +0.47 mm/s, and not at zero. How well it ranks similar crystals hasn't been tested.", "Spin–orbit coupling is left out, which can move the gradients at and beside Sb and Te. In our tests it moved some heavy elements' by next to nothing, and Bi's in Bi₂Se₃ by over half."], "caution": "The crystal's structure or ground state is in some doubt; see the notes after the results.", "values": {"sites": {"Sb": {"isomer_shift_mm_per_s": -4.53, "quadrupole_coupling_mm_per_s": 3.64, "Vzz_1e21_V_per_m2": -8.29, "asymmetry": 0.61, "Vzz_axis": "at 53° to its shortest bond (to Te)"}}}, "structure": {"cell": {"a": 13.236, "b": 4.148, "c": 12.847, "beta": 122.54}, "sites": [["Ge", "2e", -0.0117, 0.25, 0.1563], ["Ge", "2e", 0.356, 0.25, 0.9213], ["Ge", "2e", 0.7966, 0.25, 0.5316], ["Sb", "2e", 0.3715, 0.25, 0.3204], ["Te", "2e", 0.1648, 0.25, 0.9607], ["Te", "2e", 0.3862, 0.25, 0.55], ["Te", "2e", 0.5542, 0.25, 0.8988], ["Te", "2e", 0.7492, 0.25, 0.2796], ["Te", "2e", 0.8102, 0.25, 0.776], ["Te", "2e", 1.0013, 0.25, 0.3717]], "relaxed_in": "r²SCAN+rVV10", "starting_structure": "a calculated one from the Alexandria database"}, "ground_state": {"method": "r²SCAN+rVV10", "program": "dft", "energy_above_hull_meV_per_atom": 97, "magnetic_order": "none"}, "notes_on_the_results": {"notes": ["By Löwdin's projections, Sb's valence shell holds 1.88 s and 2.89 p electrons, of which the p orbital along the axis of Vzz holds 1.03 electrons, and the two across it 0.93 each on average. These counts move charge from anions to cations, so they compare only between sites with like neighbours, and to about 0.03 electron. In our tests an imbalance of under 0.2 electron followed the gradient poorly. In a few test crystals an s electron was worth about −19 mm/s of shift, and a p electron +1.", "The remaining notes are on the crystal's structure and ground state.", "The crystal's relaxation moved far from the starting structure."]}, "run_times": {"this_property": ["r²SCAN+rVV10 single point with electric field gradients, 2 runs (20 atoms): 34 s (320 k-points) and 77 s (168 k-points) on 16 vCPUs.", "r²SCAN+rVV10 single point (20 atoms, 168 k-points): 33 s on 16 vCPUs (AMD EPYC).", "Together these used 38 vCPU-minutes."]}}